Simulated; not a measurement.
{"formula": "Pb3V2O8", "space_group": "P2_1/c", "property": "lattice thermal conductivity", "of": {"temperature_K": 300}, "method": {"name": "harmonic phonons by finite displacements in r²SCAN", "program": "Our DFT code for the forces and phonopy 4.13 for the interpolation, with our own scripts for the force constants and sums", "known_error": "In our tests of r²SCAN, 11 of 136 crystals with a measured structure had an imaginary mode, and in 7 crystals whose lowest mode was at 20i to 73i cm⁻¹, VASP's lay within 9 cm⁻¹ of it."}, "notes": ["Wavevectors q are in the reciprocal axes of the conventional cell.", "The vibrations are calculated without spin–orbit coupling, which can shift them with such heavy atoms.", "The remaining notes are on the crystal's structure and ground state.", "In our tests on thirteen oxides of pentavalent V, the gap in r²SCAN was from 13% narrower than the measured one to 30% wider, and more often wider.", "With spin–orbit coupling a gap in r²SCAN is usually too narrow, so it needn't be nearer the real one than the gap without."], "caution": "Some of these results are doubtful; see the notes after them.", "values": {"conductivity_W_per_m_K": null}, "structure": {"cell": {"a": 7.459, "b": 6.332, "c": 9.411, "beta": 114.83}, "sites": [["Pb", "2a", 0, 0, 0], ["Pb", "4e", 0.3849, 0.0989, 0.7889], ["V", "4e", 0.2038, 0.5195, 0.9027], ["O", "4e", 0.036, 0.044, 0.7245], ["O", "4e", 0.2464, 0.1993, 0.524], ["O", "4e", 0.2772, 0.7381, 0.0176], ["O", "4e", 0.3309, 0.0259, 0.2878]], "relaxed_in": "r²SCAN", "starting_structure": "a calculated one from the Materials Project"}, "ground_state": {"method": "r²SCAN", "program": "our DFT code", "energy_above_hull_meV_per_atom": 0, "magnetic_order": "none"}, "notes_on_the_results": {"notes": ["No conductivity was calculated, since the Boltzmann equation needs every phonon to be real.", "There are imaginary modes at 1 of the 8 wavevectors that were calculated. The lowest calculated mode is 36i cm⁻¹ at q = (0, 1/2, 1/2). It has 53% of its kinetic energy on Pb and 45% on O. O moves furthest. So the crystal would distort at 0 K, unless zero-point motion prevents it. Heat can make such a structure stable, which harmonic phonons can't show."]}, "run_times": {"this_property": ["Our DFT code, r²SCAN single point, 186 runs: from 16 s (26 atoms, 64 k-points) to 1.7 min (52 atoms, 32 k-points) on 16 vCPUs, summing to 2.7 h.", "Our DFT code, r²SCAN DFPT permittivity and Born charges with their ground state (26 atoms, 24 k-points, further k-points of its own for the field's response): 25 s on 16 vCPUs (Intel Xeon).", "phonopy, phonon spectrum and thermal properties from given force constants (26 atoms): 8 s on 4 vCPUs (AMD EPYC).", "phonopy, phonon density of states from given force constants (26 atoms): 4 s on 4 vCPUs (AMD EPYC).", "Together these used 43 vCPU-hours."]}}